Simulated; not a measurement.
{"property": "how strain changes a point defect's energies", "host": "rock-salt TaC", "formula": "TaC", "defect": "Al on a site of Ta", "symbol": "Al_Ta", "method": "Plane-wave PAW DFT, in a supercell of 128 sites with 6×6×6 k-points, Methfessel–Paxton smearing of 0.2 eV and the defect's own symmetry, at 0 K and without vibrations, dispersion or spin–orbit coupling. It started on that site and was rattled and relaxed, and no other site was searched. PBEsol relaxed the atoms to 0.005 eV/Å without strain, and to 0.01 at each strain of the series. r²SCAN and RPBE each moved the atoms again, without strain. Each method has its own lattice and elastic constants, and its cutoff's middle is 390 eV in PBEsol, 450 eV in r²SCAN and 390 eV in RPBE. Each relaxed cell was searched for lower electronic states of that symmetry. A strained one starts from the unstrained structure and magnetic order, so another form may come lower under strain. Dipoles come from the stress less the perfect supercell's, averaged over the defect's own symmetry.", "known_error": "On about 4×4×4 k-points the main method (PBEsol, or RPBE in Fe, Co and Ni) missed 63 measured volumes of solutes and vacancies in elemental metals by just over 25% of their mean size on average, with every clear sign right, which narrowly fails a mark that was set beforehand. It was worst in iron and for both vacancies that were checked, whose contractions came out about twice the measured ones. No compound was checked. The series' departures from straight lines depend on the k-mesh, and are unsure.", "definitions": "Strain and stress are positive in tension. The conventional cell's a lies along x and its b in the plane of x and y, and tensors are listed as xx, yy, zz, yz, xz and xy. The elastic dipole is minus the formation energy's slope in the strain, with the atoms' chemical potentials fixed. The relaxation volume is that energy's slope in the pressure, where 1 Å³ is 6.24 meV/GPa. It's the crystal's change of volume at a fixed number of sites. An atom's listed neighbours are only its nearest, and may leave out bonds that are over about a tenth longer. Under biaxial strain the crystal is a film on the named plane with a free face, and under uniaxial stress a bar along the named direction with free sides, both by linear elasticity.", "notes": [], "host_crystal": {"space_group": "Fm-3m", "a_b_c_Å": {"PBEsol": [4.439, 4.439, 4.439], "r²SCAN": [4.462, 4.462, 4.462], "RPBE": [4.495, 4.495, 4.495]}, "volume_per_atom_Å3": {"PBEsol": 10.93, "r²SCAN": 11.1, "RPBE": 11.36}, "bulk_modulus_GPa": {"PBEsol": 341, "r²SCAN": 336, "RPBE": 310}, "elastic_constants_in_PBEsol_GPa": {"C11": 774, "C12": 125, "C44": 185}}, "structure_in_PBEsol": {"point_group_within_0.04_Å": "m-3m", "in_words": "One Al has 6 C at 2.17 Å, and lies on a site of Ta, which in the perfect crystal has 6 neighbours at a mean 2.22 Å.", "nearest_atoms_Å": ["Al 0.00 0.00 0.00", "C 2.17 0.00 0.00", "C 0.00 0.00 -2.17", "C 0.00 0.00 2.17", "C 0.00 -2.17 0.00", "C 0.00 2.17 0.00", "C -2.17 0.00 0.00"]}, "Bader_charges_and_volumes_in_PBEsol": "Al +2.41 e and 3.9 Å³; the perfect host's C -1.86 e and 10.9 Å³; the perfect host's Ta +1.86 e and 10.9 Å³", "elastic_dipole_eV": {"PBEsol": [-5.2, -5.2, -5.2, 0.0, 0.0, 0.0], "r²SCAN": [-5.6, -5.6, -5.6, 0.0, 0.0, 0.0], "RPBE": [-5.0, -5.0, -5.0, 0.0, 0.0, 0.0]}, "relaxation_volume_Å3": {"PBEsol": -2.5, "r²SCAN": -2.7, "RPBE": -2.6}, "slopes_of_the_formation_energy": {"meV_per_%_of_biaxial_strain": {"(0 0 1)": {"PBEsol": 88, "r²SCAN": 92, "RPBE": 83}}, "meV_per_%_of_strain_under_uniaxial_stress": {"[1 0 0]": {"PBEsol": 38, "r²SCAN": 39, "RPBE": 35}}}, "agreement_of_the_methods": "Each of the defect's volumes and slopes has 3 methods. Of the 3 that aren't close to zero, they agree on every sign, and their range is a median 10% of the largest size.", "series_in_PBEsol": {"hydrostatic_pressure": {"volume_change_%": [-1.5, 0.0, 1.5], "pressure_GPa": [5.29, 0.0, -4.95], "defect": {"change_in_formation_energy_meV": [-83, 0, 74], "mean_distance_from_Al_to_its_6_nearest_C_Å": [2.161, 2.174, 2.187]}}, "biaxial_strain_on_(0 0 1)": {"strain_%": [-2.0, -1.0, 0.0, 1.0, 2.0], "stress_GPa": [-19.39, -9.12, 0.0, 8.07, 15.18], "volume_change_per_unit_strain": 1.68, "defect": {"change_in_formation_energy_meV": [-243, -105, 0, 73, 122], "mean_distance_from_Al_to_its_6_nearest_C_Å": [2.143, 2.159, 2.174, 2.189, 2.205]}}, "uniaxial_stress_along_[1 0 0]": {"strain_%": [-1.0, 0.0, 1.0], "stress_GPa": [-7.78, 0.0, 7.0], "volume_change_per_unit_strain": 0.72, "defect": {"change_in_formation_energy_meV": [-46, 0, 29], "mean_distance_from_Al_to_its_6_nearest_C_Å": [2.167, 2.174, 2.18]}}}, "run_times": ["PBEsol relaxation, in the DFT code (128 atoms): 63 s on 32 vCPUs (AMD EPYC 9755).", "PBEsol relaxation and search for lower states of the perfect supercell, in the DFT code (128 atoms): 142 s on 32 vCPUs (Intel Xeon).", "PBEsol relaxation and search for lower states, in the DFT code (128 atoms): 741 s on 32 vCPUs (AMD EPYC 9755).", "PBEsol relaxations and searches for lower states under strain of the perfect supercell, in the DFT code, 3 runs (128 atoms): 517 to 1,836 s each on 32 vCPUs (AMD EPYC, Intel Xeon).", "PBEsol relaxations and searches for lower states under strain, in the DFT code, 3 runs (128 atoms): 890 to 3,118 s each on 32 vCPUs (AMD EPYC, AMD EPYC 9755, Intel Xeon).", "r²SCAN relaxation and search for lower states of the perfect supercell, in the DFT code (128 atoms): 193 s on 32 vCPUs (AMD EPYC).", "r²SCAN relaxation and search for lower states, in the DFT code (128 atoms): 1,700 s on 32 vCPUs (Intel Xeon).", "RPBE relaxation and search for lower states of the perfect supercell, in the DFT code (128 atoms): 167 s on 32 vCPUs (Intel Xeon).", "RPBE relaxation and search for lower states, in the DFT code (128 atoms): 925 s on 32 vCPUs (Intel Xeon)."]}